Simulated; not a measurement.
{"formula": "Cu2P2O7", "space_group": "C2/c", "property": "Raman spectrum", "method": {"name": "harmonic modes at Γ, from force constants by displacements in r²SCAN, and Raman tensors by perturbation theory in PBEsol, with Placzek's formula for a powder's areas at 532 nm and 300 K, off resonance", "program": "The DFT code, with our own scripts for the modes, their symmetries and their areas", "known_error": "In our tests on 11 magnets with a gap, ten of them with a U, half of 62 measured Raman lines were met within 1.2%, and nine in ten within 3.8%."}, "notes": ["Strongest means of largest area. Widths aren't calculated, and a narrow line may stand taller.", "At third order the DFT code takes a magnet only in a GGA without a U, whose gap is usually far too narrow, and the response may then be several times too large. So the lines' areas, the permittivity and any longitudinal frequency are unsettled, and nothing that rests on them counts as a value.", "Only a few kinds of bond are examined in naming a mode's motion, so it may also stretch others.", "Scattering by magnons is left out.", "The remaining notes are on the crystal's structure and ground state.", "r²SCAN can choose the wrong magnetic order, or give one to a crystal that really has none."], "caution": "Some of these results are doubtful; see the notes after them.", "structure": {"cell": {"a": 7.034, "b": 8.111, "c": 9.225, "beta": 110.72}, "sites": [["Cu", "8f", 0.0244, 0.1867, 0.4915], ["P", "8f", 0.1925, 0.4887, 0.7067], ["O", "4e", 0, 0.5599, 0.25], ["O", "8f", 0.1277, 0.0009, 0.137], ["O", "8f", 0.164, 0.3509, 0.121], ["O", "8f", 0.2229, 0.3432, 0.6134]], "relaxed_in": "r²SCAN", "starting_structure": "a measured one from the Crystallography Open Database"}, "values": {"lines_allowed_by_symmetry": 33, "strongest_line_cm-1": null, "strongest_line_percent_of_area": null, "strongest_line_efficiency_1e-9_per_cm_per_sr": null, "total_efficiency_1e-9_per_cm_per_sr": null, "lines": [{"frequency_cm-1": 73, "symmetry": "Ag", "area_percent_of_strongest": null, "kinetic_energy_and_motion": "O 57%, Cu 33%"}, {"frequency_cm-1": 109, "symmetry": "Bg", "area_percent_of_strongest": null, "kinetic_energy_and_motion": "O 41%, Cu 40%, P 19%"}, {"frequency_cm-1": 111, "symmetry": "Ag", "area_percent_of_strongest": null, "kinetic_energy_and_motion": "O 81%"}, {"frequency_cm-1": 123, "symmetry": "Bg", "area_percent_of_strongest": null, "kinetic_energy_and_motion": "Cu 58%, O 33%"}, {"frequency_cm-1": 133, "symmetry": "Bg", "area_percent_of_strongest": null, "kinetic_energy_and_motion": "O 77%; bends P₂O₇ groups"}, {"frequency_cm-1": 139, "symmetry": "Ag", "area_percent_of_strongest": null, "kinetic_energy_and_motion": "Cu 64%, O 33%"}, {"frequency_cm-1": 157, "symmetry": "Bg", "area_percent_of_strongest": null, "kinetic_energy_and_motion": "Cu 62%, O 29%"}, {"frequency_cm-1": 195, "symmetry": "Ag", "area_percent_of_strongest": null, "kinetic_energy_and_motion": "Cu 63%, O 28%"}, {"frequency_cm-1": 211, "symmetry": "Ag", "area_percent_of_strongest": null, "kinetic_energy_and_motion": "Cu 63%, O 25%"}, {"frequency_cm-1": 219, "symmetry": "Bg", "area_percent_of_strongest": null, "kinetic_energy_and_motion": "O 89%; turns P₂O₇ groups"}, {"frequency_cm-1": 265, "symmetry": "Bg", "area_percent_of_strongest": null, "kinetic_energy_and_motion": "Cu 88%"}, {"frequency_cm-1": 295, "symmetry": "Bg", "area_percent_of_strongest": null, "kinetic_energy_and_motion": "O 63%, P 30%; shifts P₂O₇ groups"}, {"frequency_cm-1": 297, "symmetry": "Ag", "area_percent_of_strongest": null, "kinetic_energy_and_motion": "O 73%, Cu 17%"}, {"frequency_cm-1": 323, "symmetry": "Ag", "area_percent_of_strongest": null, "kinetic_energy_and_motion": "O 73%, Cu 24%"}, {"frequency_cm-1": 341, "symmetry": "Bg", "area_percent_of_strongest": null, "kinetic_energy_and_motion": "O 86%; bends P₂O₇ groups"}, {"frequency_cm-1": 351, "symmetry": "Ag", "area_percent_of_strongest": null, "kinetic_energy_and_motion": "O 83%; bends P₂O₇ groups"}, {"frequency_cm-1": 378, "symmetry": "Bg", "area_percent_of_strongest": null, "kinetic_energy_and_motion": "O 95%; bends P₂O₇ groups"}, {"frequency_cm-1": 412, "symmetry": "Bg", "area_percent_of_strongest": null, "kinetic_energy_and_motion": "O 61%, Cu 27%; turns P₂O₇ groups"}, {"frequency_cm-1": 416, "symmetry": "Ag", "area_percent_of_strongest": null, "kinetic_energy_and_motion": "O 76%"}, {"frequency_cm-1": 473, "symmetry": "Ag", "area_percent_of_strongest": null, "kinetic_energy_and_motion": "O 93%; bends P₂O₇ groups"}, {"frequency_cm-1": 526, "symmetry": "Ag", "area_percent_of_strongest": null, "kinetic_energy_and_motion": "O 59%, P 37%; bends P₂O₇ groups"}, {"frequency_cm-1": 533, "symmetry": "Bg", "area_percent_of_strongest": null, "kinetic_energy_and_motion": "O 62%, P 35%; bends P₂O₇ groups"}, {"frequency_cm-1": 554, "symmetry": "Bg", "area_percent_of_strongest": null, "kinetic_energy_and_motion": "O 71%, P 27%; bends P₂O₇ groups"}, {"frequency_cm-1": 580, "symmetry": "Bg", "area_percent_of_strongest": null, "kinetic_energy_and_motion": "O 81%, P 18%; bends P₂O₇ groups"}, {"frequency_cm-1": 602, "symmetry": "Ag", "area_percent_of_strongest": null, "kinetic_energy_and_motion": "O 76%, P 21%; bends P₂O₇ groups"}, {"frequency_cm-1": 715, "symmetry": "Ag", "area_percent_of_strongest": null, "kinetic_energy_and_motion": "P 62%, O 38%; stretches P–O symmetrically"}, {"frequency_cm-1": 953, "symmetry": "Bg", "area_percent_of_strongest": null, "kinetic_energy_and_motion": "O 84%, P 15%; stretches P–O"}, {"frequency_cm-1": 1017, "symmetry": "Ag", "area_percent_of_strongest": null, "kinetic_energy_and_motion": "O 66%, P 34%; stretches P–O antisymmetrically"}, {"frequency_cm-1": 1064, "symmetry": "Bg", "area_percent_of_strongest": null, "kinetic_energy_and_motion": "O 97%; stretches P–O antisymmetrically"}, {"frequency_cm-1": 1068, "symmetry": "Ag", "area_percent_of_strongest": null, "kinetic_energy_and_motion": "O 75%, P 25%; stretches P–O"}, {"frequency_cm-1": 1127, "symmetry": "Bg", "area_percent_of_strongest": null, "kinetic_energy_and_motion": "O 59%, P 41%; stretches P–O antisymmetrically"}, {"frequency_cm-1": 1144, "symmetry": "Ag", "area_percent_of_strongest": null, "kinetic_energy_and_motion": "O 65%, P 35%; stretches P–O antisymmetrically"}, {"frequency_cm-1": 1190, "symmetry": "Bg", "area_percent_of_strongest": null, "kinetic_energy_and_motion": "O 62%, P 38%; stretches P–O antisymmetrically"}], "optical_modes_by_where_symmetry_allows_them": {"Raman": "16Ag + 17Bg", "infrared": "15Au + 15Bu"}, "mean_electronic_permittivity_in_PBEsol": null}, "ground_state": {"method": "r²SCAN", "program": "dft", "energy_above_hull_meV_per_atom": 0, "magnetic_order": "antiferromagnetic"}, "notes_on_the_results": {"notes": ["By the unsettled areas, the line of largest area, at 219 cm⁻¹ and of symmetry Bg, has an efficiency of 4441 × 10⁻⁹ per cm and steradian, and 17% of the area of all the lines. Together, they have 26031 × 10⁻⁹ per cm and steradian.", "The line at 580 cm⁻¹ is 75% as strong as the strongest, so the calculation's error could make them change places.", "In the vibration at 219 cm⁻¹, with the largest move of an atom taken as 0.1 Å, the first-order changes of length include −0.02 to +0.02 Å for Cu–O (1.91 to 1.99 Å long).", "For the three strongest lines by the unsettled areas, the sites with at least 15% of the kinetic energy are: O3 (50%) and O4 (36%) in the Bg line at 219 cm⁻¹; O2 (51%), P (18%) and O3 (15%) in the Bg line at 580 cm⁻¹; O2 (29%), Cu (27%) and O3 (17%) in the Bg line at 412 cm⁻¹. An element's sites are numbered in the structure's order.", "With a least direct gap of only 0.81 eV in PBEsol, the Raman strengths are rough, and in our test a gap of 1.2 eV gave ZnO the wrong strongest line. They grow fast as a gap narrows, so any error in the gap shows in them, and a laser of 2.33 eV that is near the real gap, or above it, gives other strengths, by resonance.", "A separate calculation of its harmonic spectrum, by frozen waves, found no imaginary mode at its own wavevectors.", "The remaining notes are on the crystal's structure and ground state.", "Without a U, the gap in r²SCAN of a compound with moments on an open d shell can be several times too narrow."]}, "run_times": {"this_property": ["r²SCAN finite-difference Γ-point phonons with their ground state (44 atoms, 30 k-points, spin-polarised): 8.8 min on 16 vCPUs (AMD EPYC).", "PBEsol single point, 2 runs (44 atoms, spin-polarised): 8 s (24 k-points) and 15 s (80 k-points) on 16 vCPUs (AMD EPYC).", "PBEsol DFPT Raman tensors and χ⁽²⁾ with their ground state (44 atoms, 36 k-points, 288-point k-mesh for the field's response in a reduced basis, spin-polarised): 3.5 h on 32 vCPUs (Intel Xeon).", "PBEsol single point with band energies, 3 runs (44 atoms, 80 k-points, spin-polarised): from 18 s (bands at 17 k-points) to 42 s (bands at 103 k-points) on 16 vCPUs (AMD EPYC), summing to 98 s.", "Together these used 114 vCPU-hours."]}}